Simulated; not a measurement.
{"formula": "Y2Pd3PtGe4", "space_group": "P-4m2", "property": "electric field gradients and quadrupole couplings", "method": {"name": "r²SCAN", "program": "our DFT code", "known_error": "These runs use's own PAW data, which differ from the ground state's."}, "notes": ["The gradients are for atoms at rest. Vzz is the tensor's principal value of largest size. A coupling is the size of eQVzz/h, for the isotope's tabulated quadrupole moment Q (Stone, IAEA, INDC(NDS)-0833, 2021). A site's number counts its element's sites in the structure's order.", "Spin–orbit coupling is left out, which can move the gradients at and beside Pt. In our tests it moved some heavy elements' by next to nothing, and Bi's in Bi₂Se₃ by over half.", "We haven't compared a gradient at Pt with measurement, so the known error doesn't cover it."], "caution": "Some of these results are doubtful; see the notes after them.", "structure": {"cell": {"a": 4.228, "c": 10.258}, "sites": [["Y", "2g", 0, 0.5, 0.2477], ["Pd", "1a", 0, 0, 0], ["Pd", "2g", 0, 0.5, 0.6318], ["Pt", "1b", 0.5, 0.5, 0], ["Ge", "1c", 0.5, 0.5, 0.5], ["Ge", "1d", 0, 0, 0.5], ["Ge", "2g", 0, 0.5, 0.8669]], "relaxed_in": "r²SCAN", "starting_structure": "a calculated one from the Alexandria database"}, "values": {"sites": {"Y": {"Vzz_1e21_V_per_m2": 2.01, "asymmetry": 0.24}, "Pd1": {"Vzz_1e21_V_per_m2": 2.75, "asymmetry": 0.0, "isotope": "105Pd", "quadrupole_coupling_size_MHz": 43.9, "highest_NQR_line_MHz": 13.2}, "Pd2": {"Vzz_1e21_V_per_m2": -0.12, "asymmetry": 0.7, "isotope": "105Pd", "quadrupole_coupling_size_MHz": 1.94, "highest_NQR_line_MHz": 0.539}, "Pt": {"Vzz_1e21_V_per_m2": -5.45, "asymmetry": 0.0, "Vzz_axis": "along c"}, "Ge1": {"Vzz_1e21_V_per_m2": -8.08, "asymmetry": 0.0, "isotope": "73Ge", "quadrupole_coupling_size_MHz": 38.3, "highest_NQR_line_MHz": 6.38}, "Ge2": {"Vzz_1e21_V_per_m2": -7.9, "asymmetry": 0.0, "isotope": "73Ge", "quadrupole_coupling_size_MHz": 37.5, "highest_NQR_line_MHz": 6.24}, "Ge3": {"Vzz_1e21_V_per_m2": 1.44, "asymmetry": 0.73, "isotope": "73Ge", "quadrupole_coupling_size_MHz": 6.83, "highest_NQR_line_MHz": 1.09}}}, "ground_state": {"method": "r²SCAN", "program": "our DFT code", "energy_above_hull_meV_per_atom": 47, "magnetic_order": "none"}, "notes_on_the_results": {"notes": ["By Löwdin's projections in our DFT code, Pt's d orbitals hold 9.00 electrons, and dxy + dx²−y² − (dxz + dyz)/2 − dz² is −0.02, with z along the axis of Vzz. These counts move charge from anions to cations, so they compare only between sites with like neighbours, and to about 0.03 electron. A positive imbalance makes Vzz more positive, but uneven p orbitals, which aren't counted, often outweigh it.", "The gradient at Pd1, Pd2 and Pt is what is left of large parts that cancel. In our repeats of gradients over 0.3 × 10²¹ V/m² that passed our other checks, our DFT code's and VASP's sizes differed by over a quarter at 3 of 36 sites of Pd.", "At Y, Pd1, Pd2, Ge1, Ge2 and Ge3, a coarser mesh of k-points may change the gradient by up to a quarter, or by 0.04 × 10²¹ V/m² where it is small."]}, "run_times": {"this_property": ["Our DFT code, r²SCAN single point with electric field gradients (10 atoms, 2,250 k-points): 6.0 min on 4 vCPUs (Intel Xeon).", "Our DFT code, r²SCAN single point with electric field gradients on a coarser k-mesh as a check (10 atoms, 968 k-points): 1.7 min on 4 vCPUs (Intel Xeon).", "Our DFT code, r²SCAN single point (10 atoms, 486 k-points): 41 s on 4 vCPUs (AMD EPYC).", "Together these used 34 vCPU-minutes."]}}